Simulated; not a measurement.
{"material": "amorphous Ga₀.₅Mg₀.₅O₀.₉₁N₀.₂₃ on 4H-SiC", "family": "amorphous insulators on GaN and silicon carbide", "design": {"channel": "4H-SiC", "host": "Ga", "guest": "Mg", "share": 0.5, "nitrogen": 0.2}, "what": "one periodic stack of amorphous Ga₀.₅Mg₀.₅O₀.₉₁N₀.₂₃ and 4H-SiC(0001), with two interfaces", "formula": "Ga29Mg29C120H24N15O62Si120", "method": "Quenched from the melt with the learned potential PET-MAD, and partly relaxed in r²SCAN with the channel's inner planes held. The barriers use this stack's line-up, HSE06 edges for the channel, and dielectric-dependent PBE0 edges for the vibrating glass. The channel is two mirrored halves, whose backs are capped with hydrogen and face each other across a gap.", "check_against_measurements": {"summary": "Barriers for holes were compared with 18 photoemission values from three groups, mostly of simple oxides on GaN. A change of insulator within one group's values was 0.63 eV off, against 1.03 eV for predicting no change, but among the metal oxides alone it was hardly better than predicting no change. Barriers for electrons failed the same check (1.6 eV off, no better than no change), and oxynitrides, the interface's own dipole and the other properties are unchecked.", "properties": {"barrier for holes": {"bar": "missed, with an error in a change of 0.63 eV, where 0.5 was allowed and predicting no change gives 1.03", "least_change_taken_as_resolved": "0.65 eV"}}, "failed": {"barrier for electrons": "an error in a change of 1.63 eV, against a bar of 0.50 and 1.60 for predicting no change"}}, "known_limit": "Against 12 measured cases on GaN and SiC, ten of this method's conduction edges were within about 0.8 eV, as often high as low. MgO's was about 3 eV too low, and that of an oxide of Al and Ti 1.5 eV too high. So a change in the barrier for electrons between insulators was no better than predicting none.", "caveats": ["By our own rule, a cell is partly crystallised if its cations' strongest Bragg peak is over half a perfect crystal's. Glassy ones have 0.15 to 0.4 of it, and some lie between.", "The hybrid's gaps of these glasses can miss those of real films by about 2 eV either way. Silica's is 9.9 eV against a measured 8.9 (Afanas'ev and Stesmans, 2000), and MgO's barriers on GaN are 2.3 eV for holes and 0.1 for electrons, against a measured 1.2 and 2.8 (Supardan and colleagues, 2019)."], "why_null": "On GaN, this method put the conduction edge about 3 eV too low for MgO, and 1.5 eV too high for an oxide of Al and Ti, so it gives no barrier for electrons for insulators like those.", "quench_ps": 13.8, "partly_crystallised": false, "strongest_bragg_peak_of_the_cations": 0.391, "barriers_ev": {"electrons": null, "holes": 1.56}, "r2scan_gap_at_one_k_point_ev": 1.709, "largest_force_left_ev_angstrom": 0.044, "structure_from_learned_potential": {"lattice_angstrom": [[9.228, 5.328, 0.0], [-9.228, 5.328, 0.0], [0.0, 0.0, 45.635]], "sites_fractional": [["Si", 0.0062, 0.5051, 0.6019], ["Si", 0.1655, 0.8338, 0.6003], ["Si", 0.0009, 0.0026, 0.5995], ["Si", 0.165, 0.3306, 0.6023], ["Si", 0.3341, 0.6674, 0.6008], ["Si", 0.3343, 0.1659, 0.6001], ["Si", 0.4982, 0.4982, 0.5999], ["Si", 0.667, 0.8351, 0.5996], ["Si", 0.4998, 0.0017, 0.601], ["Si", 0.6682, 0.336, 0.6022], ["Si", 0.8333, 0.6673, 0.6015], ["Si", 0.8334, 0.1681, 0.6002], ["C", 0.1694, 0.6696, 0.5869], ["C", 0.3327, 0.9997, 0.5869], ["C", 0.1683, 0.1668, 0.5864], ["C", 0.3326, 0.5005, 0.5871], ["C", 0.4999, 0.8348, 0.5868], ["C", 0.5005, 0.3329, 0.587], ["C", 0.6664, 0.6662, 0.5868], ["C", 0.8338, 0.0011, 0.5863], ["C", 0.6658, 0.1685, 0.5873], ["C", 0.8361, 0.5015, 0.5878], ["C", 0.9993, 0.8333, 0.5868], ["C", 0.0009, 0.336, 0.5874], ["Si", 0.167, 0.667, 0.5455], ["Si", 0.333, 0.9997, 0.5454], ["Si", 0.1671, 0.167, 0.5454], ["Si", 0.333, 0.5, 0.5457], ["Si", 0.4997, 0.8335, 0.5454], ["Si", 0.5001, 0.3332, 0.5455], ["Si", 0.6666, 0.6664, 0.5455], ["Si", 0.8334, 0.0002, 0.5452], ["Si", 0.6665, 0.1673, 0.5457], ["Si", 0.8338, 0.5, 0.5461], ["Si", 0.9997, 0.833, 0.5454], ["Si", 0.0003, 0.3342, 0.546], ["C", 0.1667, 0.5, 0.5317], ["C", 0.3333, 0.8333, 0.5317], ["C", 0.1667, 1.0, 0.5317], ["C", 0.3333, 0.3333, 0.5317], ["C", 0.5, 0.6667, 0.5317], ["C", 0.5, 0.1667, 0.5317], ["C", 0.6667, 0.5, 0.5317], ["C", 0.8333, 0.8333, 0.5317], ["C", 0.6667, 1.0, 0.5317], ["C", 0.8333, 0.3333, 0.5317], ["C", 0.0, 0.6667, 0.5317], ["C", 0.0, 0.1667, 0.5317], ["Si", 0.1667, 0.5, 0.4902], ["Si", 0.3333, 0.8333, 0.4902], ["Si", 0.1667, 1.0, 0.4902], ["Si", 0.3333, 0.3333, 0.4902], ["Si", 0.5, 0.6667, 0.4902], ["Si", 0.5, 0.1667, 0.4902], ["Si", 0.6667, 0.5, 0.4902], ["Si", 0.8333, 0.8333, 0.4902], ["Si", 0.6667, 1.0, 0.4902], ["Si", 0.8333, 0.3333, 0.4902], ["Si", 0.0, 0.6667, 0.4902], ["Si", 0.0, 0.1667, 0.4902], ["C", 0.1667, 0.6667, 0.4763], ["C", 0.3333, 0.0, 0.4763], ["C", 0.1667, 0.1667, 0.4763], ["C", 0.3333, 0.5, 0.4763], ["C", 0.5, 0.8333, 0.4763], ["C", 0.5, 0.3333, 0.4763], ["C", 0.6667, 0.6667, 0.4763], ["C", 0.8333, 0.0, 0.4763], ["C", 0.6667, 0.1667, 0.4763], ["C", 0.8333, 0.5, 0.4763], ["C", 0.0, 0.8333, 0.4763], ["C", 0.0, 0.3333, 0.4763], ["Si", 0.1667, 0.6667, 0.435], ["Si", 0.3333, 0.0, 0.435], ["Si", 0.1667, 0.1667, 0.435], ["Si", 0.3333, 0.5, 0.435], ["Si", 0.5, 0.8333, 0.435], ["Si", 0.5, 0.3333, 0.435], ["Si", 0.6667, 0.6667, 0.435], ["Si", 0.8333, 0.0, 0.435], ["Si", 0.6667, 0.1667, 0.435], ["Si", 0.8333, 0.5, 0.435], ["Si", 0.0, 0.8333, 0.435], ["Si", 0.0, 0.3333, 0.435], ["C", 1.0, 0.5, 0.4213], ["C", 0.1667, 0.8333, 0.4213], ["C", 0.0, 0.0, 0.4213], ["C", 0.1667, 0.3333, 0.4213], ["C", 0.3333, 0.6667, 0.4213], ["C", 0.3333, 0.1667, 0.4213], ["C", 0.5, 0.5, 0.4213], ["C", 0.6667, 0.8333, 0.4213], ["C", 0.5, 1.0, 0.4213], ["C", 0.6667, 0.3333, 0.4213], ["C", 0.8333, 0.6667, 0.4213], ["C", 0.8333, 0.1667, 0.4213], ["Si", 1.0, 0.5, 0.3798], ["Si", 0.1667, 0.8333, 0.3798], ["Si", 0.0, 0.0, 0.3798], ["Si", 0.1667, 0.3333, 0.3798], ["Si", 0.3333, 0.6667, 0.3798], ["Si", 0.3333, 0.1667, 0.3798], ["Si", 0.5, 0.5, 0.3798], ["Si", 0.6667, 0.8333, 0.3798], ["Si", 0.5, 1.0, 0.3798], ["Si", 0.6667, 0.3333, 0.3798], ["Si", 0.8333, 0.6667, 0.3798], ["Si", 0.8333, 0.1667, 0.3798], ["C", 0.1667, 0.6667, 0.366], ["C", 0.3333, 0.0, 0.366], ["C", 0.1667, 0.1667, 0.366], ["C", 0.3333, 0.5, 0.366], ["C", 0.5, 0.8333, 0.366], ["C", 0.5, 0.3333, 0.366], ["C", 0.6667, 0.6667, 0.366], ["C", 0.8333, 0.0, 0.366], ["C", 0.6667, 0.1667, 0.366], ["C", 0.8333, 0.5, 0.366], ["C", 0.0, 0.8333, 0.366], ["C", 0.0, 0.3333, 0.366], ["H", 0.1667, 0.6667, 0.3425], ["H", 0.3333, 0.0, 0.3425], ["H", 0.1667, 0.1667, 0.3425], ["H", 0.3333, 0.5, 0.3425], ["H", 0.5, 0.8333, 0.3425], ["H", 0.5, 0.3333, 0.3425], ["H", 0.6667, 0.6667, 0.3425], ["H", 0.8333, 0.0, 0.3425], ["H", 0.6667, 0.1667, 0.3425], ["H", 0.8333, 0.5, 0.3425], ["H", 0.0, 0.8333, 0.3425], ["H", 0.0, 0.3333, 0.3425], ["Si", 0.9993, 0.5017, 0.0004], ["Si", 0.1635, 0.8324, 0.9998], ["Si", 0.9972, 0.0006, 0.9998], ["Si", 0.1663, 0.3362, 0.9991], ["Si", 0.3301, 0.6672, 0.0006], ["Si", 0.3298, 0.1663, 0.0004], ["Si", 0.4991, 0.5012, 0.0], ["Si", 0.6622, 0.8373, 0.0003], ["Si", 0.4986, 0.0035, 0.0003], ["Si", 0.6681, 0.3379, 0.9983], ["Si", 0.8297, 0.6696, 0.0003], ["Si", 0.8328, 0.1691, 0.9982], ["C", 0.1644, 0.6666, 0.0141], ["C", 0.3308, 0.0008, 0.0139], ["C", 0.1646, 0.1684, 0.0135], ["C", 0.3328, 0.5013, 0.0136], ["C", 0.4951, 0.835, 0.0143], ["C", 0.4994, 0.3341, 0.013], ["C", 0.6636, 0.6681, 0.0139], ["C", 0.8323, 0.0036, 0.0137], ["C", 0.6673, 0.1705, 0.0128], ["C", 0.8327, 0.5031, 0.0133], ["C", 0.9974, 0.8344, 0.0138], ["C", 0.9988, 0.3346, 0.013], ["Si", 0.1662, 0.6666, 0.0553], ["Si", 0.3329, 0.0001, 0.0551], ["Si", 0.1661, 0.1669, 0.055], ["Si", 0.3333, 0.5001, 0.0551], ["Si", 0.4991, 0.8337, 0.0553], ["Si", 0.5001, 0.3333, 0.0548], ["Si", 0.6662, 0.6669, 0.0551], ["Si", 0.8334, 0.001, 0.0549], ["Si", 0.6672, 0.1675, 0.0546], ["Si", 0.8331, 0.5003, 0.055], ["Si", 0.9994, 0.8336, 0.0551], ["Si", 0.9996, 0.3331, 0.0548], ["C", 0.1667, 0.5, 0.0688], ["C", 0.3333, 0.8333, 0.0688], ["C", 0.1667, 1.0, 0.0688], ["C", 0.3333, 0.3333, 0.0688], ["C", 0.5, 0.6667, 0.0688], ["C", 0.5, 0.1667, 0.0688], ["C", 0.6667, 0.5, 0.0688], ["C", 0.8333, 0.8333, 0.0688], ["C", 0.6667, 1.0, 0.0688], ["C", 0.8333, 0.3333, 0.0688], ["C", 0.0, 0.6667, 0.0688], ["C", 0.0, 0.1667, 0.0688], ["Si", 0.1667, 0.5, 0.1103], ["Si", 0.3333, 0.8333, 0.1103], ["Si", 0.1667, 1.0, 0.1103], ["Si", 0.3333, 0.3333, 0.1103], ["Si", 0.5, 0.6667, 0.1103], ["Si", 0.5, 0.1667, 0.1103], ["Si", 0.6667, 0.5, 0.1103], ["Si", 0.8333, 0.8333, 0.1103], ["Si", 0.6667, 1.0, 0.1103], ["Si", 0.8333, 0.3333, 0.1103], ["Si", 0.0, 0.6667, 0.1103], ["Si", 0.0, 0.1667, 0.1103], ["C", 0.1667, 0.6667, 0.1242], ["C", 0.3333, 0.0, 0.1242], ["C", 0.1667, 0.1667, 0.1242], ["C", 0.3333, 0.5, 0.1242], ["C", 0.5, 0.8333, 0.1242], ["C", 0.5, 0.3333, 0.1242], ["C", 0.6667, 0.6667, 0.1242], ["C", 0.8333, 0.0, 0.1242], ["C", 0.6667, 0.1667, 0.1242], ["C", 0.8333, 0.5, 0.1242], ["C", 0.0, 0.8333, 0.1242], ["C", 0.0, 0.3333, 0.1242], ["Si", 0.1667, 0.6667, 0.1655], ["Si", 0.3333, 0.0, 0.1655], ["Si", 0.1667, 0.1667, 0.1655], ["Si", 0.3333, 0.5, 0.1655], ["Si", 0.5, 0.8333, 0.1655], ["Si", 0.5, 0.3333, 0.1655], ["Si", 0.6667, 0.6667, 0.1655], ["Si", 0.8333, 0.0, 0.1655], ["Si", 0.6667, 0.1667, 0.1655], ["Si", 0.8333, 0.5, 0.1655], ["Si", 0.0, 0.8333, 0.1655], ["Si", 0.0, 0.3333, 0.1655], ["C", 1.0, 0.5, 0.1792], ["C", 0.1667, 0.8333, 0.1792], ["C", 0.0, 0.0, 0.1792], ["C", 0.1667, 0.3333, 0.1792], ["C", 0.3333, 0.6667, 0.1792], ["C", 0.3333, 0.1667, 0.1792], ["C", 0.5, 0.5, 0.1792], ["C", 0.6667, 0.8333, 0.1792], ["C", 0.5, 1.0, 0.1792], ["C", 0.6667, 0.3333, 0.1792], ["C", 0.8333, 0.6667, 0.1792], ["C", 0.8333, 0.1667, 0.1792], ["Si", 1.0, 0.5, 0.2207], ["Si", 0.1667, 0.8333, 0.2207], ["Si", 0.0, 0.0, 0.2207], ["Si", 0.1667, 0.3333, 0.2207], ["Si", 0.3333, 0.6667, 0.2207], ["Si", 0.3333, 0.1667, 0.2207], ["Si", 0.5, 0.5, 0.2207], ["Si", 0.6667, 0.8333, 0.2207], ["Si", 0.5, 1.0, 0.2207], ["Si", 0.6667, 0.3333, 0.2207], ["Si", 0.8333, 0.6667, 0.2207], ["Si", 0.8333, 0.1667, 0.2207], ["C", 0.1667, 0.6667, 0.2345], ["C", 0.3333, 0.0, 0.2345], ["C", 0.1667, 0.1667, 0.2345], ["C", 0.3333, 0.5, 0.2345], ["C", 0.5, 0.8333, 0.2345], ["C", 0.5, 0.3333, 0.2345], ["C", 0.6667, 0.6667, 0.2345], ["C", 0.8333, 0.0, 0.2345], ["C", 0.6667, 0.1667, 0.2345], ["C", 0.8333, 0.5, 0.2345], ["C", 0.0, 0.8333, 0.2345], ["C", 0.0, 0.3333, 0.2345], ["H", 0.1667, 0.6667, 0.258], ["H", 0.3333, 0.0, 0.258], ["H", 0.1667, 0.1667, 0.258], ["H", 0.3333, 0.5, 0.258], ["H", 0.5, 0.8333, 0.258], ["H", 0.5, 0.3333, 0.258], ["H", 0.6667, 0.6667, 0.258], ["H", 0.8333, 0.0, 0.258], ["H", 0.6667, 0.1667, 0.258], ["H", 0.8333, 0.5, 0.258], ["H", 0.0, 0.8333, 0.258], ["H", 0.0, 0.3333, 0.258], ["Mg", 0.999, 0.5305, 0.8309], ["Ga", 0.0116, 0.478, 0.7141], ["N", 0.4703, 0.8379, 0.7493], ["Mg", 0.5048, 0.8396, 0.6609], ["O", 0.6579, 0.4685, 0.697], ["O", 0.6186, 0.192, 0.7443], ["Ga", 0.6701, 0.3054, 0.7108], ["Ga", 0.3473, 0.0064, 0.6649], ["O", 0.9928, 0.6293, 0.6915], ["O", 0.4997, 0.4998, 0.9632], ["O", 0.8632, 0.7178, 0.798], ["O", 0.0331, 0.0112, 0.7938], ["O", 0.8769, 0.8207, 0.6916], ["Mg", 0.9534, 0.01, 0.8847], ["Ga", 0.1554, 0.5272, 0.8775], ["Mg", 0.6577, 0.6848, 0.9421], ["Ga", 0.1772, 0.679, 0.6636], ["Mg", 0.3269, 0.9987, 0.9385], ["O", 0.3227, 0.6613, 0.9642], ["O", 0.155, 0.5135, 0.9175], ["O", 0.1413, 0.6744, 0.8588], ["Ga", 0.3153, 0.7769, 0.7748], ["Ga", 0.664, 0.1727, 0.9393], ["O", 0.2972, 0.6469, 0.8046], ["N", 0.6748, 0.3464, 0.96], ["O", 0.198, 0.8353, 0.7956], ["N", 0.973, 0.669, 0.9172], ["O", 0.6457, 0.2019, 0.8588], ["O", 0.1981, 0.5336, 0.6939], ["Mg", 0.5514, 0.6888, 0.7736], ["O", 0.3623, 0.1681, 0.7984], ["N", 0.1713, 0.3409, 0.961], ["Mg", 0.8596, 0.1659, 0.7283], ["N", 0.8334, 0.1705, 0.9587], ["Ga", 0.5518, 0.5477, 0.7164], ["O", 0.4124, 0.4482, 0.7449], ["Ga", 0.7814, 0.1544, 0.6717], ["O", 0.5028, 0.498, 0.6366], ["O", 0.851, 0.4914, 0.7406], ["O", 0.3243, 0.8348, 0.9154], ["Ga", 0.6615, 0.6695, 0.6539], ["O", 0.9397, 0.0321, 0.7408], ["Ga", 0.9933, 0.8487, 0.6568], ["O", 0.0222, 0.5301, 0.6379], ["Mg", 0.3264, 0.4963, 0.6607], ["O", 0.0625, 0.3422, 0.739], ["O", 0.7149, 0.875, 0.793], ["Mg", 0.4868, 0.3183, 0.9402], ["Ga", 0.8074, 0.3484, 0.8738], ["O", 0.4972, 0.1648, 0.9161], ["Mg", 0.3497, 0.8202, 0.8373], ["O", 0.3413, 0.16, 0.6372], ["O", 0.4893, 0.9948, 0.6368], ["N", 0.6541, 0.8429, 0.964], ["Ga", 0.1992, 0.0056, 0.7938], ["O", 0.1612, 0.0147, 0.68], ["Mg", 0.6316, 0.0103, 0.7719], ["Ga", 0.7789, 0.3383, 0.7723], ["Ga", 0.8192, 0.9877, 0.9459], ["Ga", 0.666, 0.9426, 0.8283], ["O", 0.3312, 0.6674, 0.6374], ["O", 0.3243, 0.329, 0.686], ["Ga", 0.8619, 0.8473, 0.7661], ["N", 0.695, 0.0035, 0.6987], ["N", 0.8326, 0.6747, 0.6398], ["Mg", 0.314, 0.7111, 0.7183], ["Mg", 0.4813, 0.8358, 0.9411], ["O", 0.0418, 0.2078, 0.9093], ["Ga", 0.222, 0.2997, 0.8861], ["Ga", 0.0147, 0.8449, 0.9411], ["Mg", 0.2027, 0.0065, 0.8724], ["O", 0.799, 0.8733, 0.9112], ["O", 0.0109, 0.0067, 0.6355], ["Ga", 0.8434, 0.5026, 0.9414], ["O", 0.1463, 0.1515, 0.86], ["Mg", 0.0282, 0.2261, 0.8377], ["O", 0.9968, 0.8573, 0.8612], ["Ga", 0.3387, 0.5073, 0.9399], ["Mg", 0.24, 0.3845, 0.718], ["Mg", 0.0461, 0.9647, 0.7159], ["Mg", 0.6072, 0.8232, 0.8918], ["Ga", 0.1869, 0.1832, 0.6578], ["O", 0.8339, 0.5262, 0.8546], ["N", 0.1594, 0.828, 0.9628], ["O", 0.1536, 0.0132, 0.9147], ["N", 0.5443, 0.6698, 0.6862], ["Mg", 0.8456, 0.4912, 0.6602], ["N", 0.7062, 0.7123, 0.7391], ["Mg", 0.7082, 0.5401, 0.8157], ["O", 0.8259, 0.1856, 0.7725], ["N", 0.9951, 0.9981, 0.9614], ["Mg", 0.0024, 0.6687, 0.7721], ["O", 0.3685, 0.002, 0.8566], ["Ga", 0.8619, 0.6593, 0.718], ["O", 0.5003, 0.1613, 0.6888], ["O", 0.138, 0.3313, 0.8025], ["Mg", 0.5055, 0.004, 0.7157], ["O", 0.4989, 0.0115, 0.9641], ["O", 0.16, 0.6368, 0.7494], ["O", 0.8518, 0.0225, 0.8454], ["O", 0.4875, 0.66, 0.9181], ["O", 0.9987, 0.4996, 0.9634], ["O", 0.6688, 0.3474, 0.6379], ["O", 0.8288, 0.1583, 0.6352], ["O", 0.1591, 0.8338, 0.6374], ["Mg", 0.1202, 0.4706, 0.7763], ["O", 0.6561, 0.827, 0.6356], ["Mg", 0.9056, 0.8835, 0.8251], ["Ga", 0.1666, 0.6906, 0.9359], ["O", 0.3408, 0.342, 0.9171], ["Ga", 0.9732, 0.6892, 0.8768], ["N", 0.3338, 0.8438, 0.6853], ["O", 0.5414, 0.9949, 0.8097], ["O", 0.5172, 0.5296, 0.8043], ["O", 0.3238, 0.164, 0.9639], ["O", 0.9828, 0.3735, 0.8578], ["Ga", 0.7077, 0.8372, 0.7069], ["Ga", 0.5124, 0.0569, 0.8852], ["Ga", 0.1589, 0.166, 0.9419], ["Mg", 0.5202, 0.1603, 0.8225], ["Mg", 0.5005, 0.3265, 0.6637], ["O", 0.2701, 0.4595, 0.8625], ["O", 0.5276, 0.8215, 0.8542], ["O", 0.0026, 0.8105, 0.7443], ["N", 0.1696, 0.3255, 0.6386], ["N", 0.8425, 0.3214, 0.6941], ["Ga", 0.0042, 0.3279, 0.9381], ["O", 0.622, 0.0065, 0.9099], ["O", 0.6462, 0.3509, 0.7972], ["Mg", 0.0131, 0.1745, 0.7743], ["Mg", 0.4683, 0.3572, 0.7792], ["Mg", 0.329, 0.491, 0.8205], ["O", 0.9533, 0.4822, 0.792], ["O", 0.8341, 0.3462, 0.9138], ["O", 0.8224, 0.6675, 0.9634]]}, "structure_after_r2scan": {"lattice_angstrom": [[9.228, 5.328, 0.0], [-9.228, 5.328, 0.0], [0.0, 0.0, 45.635]], "sites_fractional": [["Si", 0.0055, 0.5033, 0.6015], ["Si", 0.1659, 0.833, 0.5999], ["Si", 0.0019, 0.0019, 0.5996], ["Si", 0.1648, 0.3284, 0.6024], ["Si", 0.3335, 0.6655, 0.6002], ["Si", 0.3355, 0.165, 0.5999], ["Si", 0.4986, 0.4976, 0.5997], ["Si", 0.667, 0.8343, 0.5992], ["Si", 0.5, 0.0005, 0.6007], ["Si", 0.6691, 0.3348, 0.6018], ["Si", 0.8335, 0.6671, 0.6011], ["Si", 0.8333, 0.1673, 0.6006], ["C", 0.1691, 0.6685, 0.5868], ["C", 0.333, 0.9987, 0.5868], ["C", 0.1689, 0.1657, 0.5865], ["C", 0.3323, 0.4987, 0.5871], ["C", 0.4998, 0.8337, 0.5867], ["C", 0.5012, 0.3324, 0.587], ["C", 0.6664, 0.6656, 0.5866], ["C", 0.8346, 0.0009, 0.5867], ["C", 0.6663, 0.1674, 0.5872], ["C", 0.8361, 0.501, 0.5877], ["C", 0.9998, 0.833, 0.5868], ["C", 0.0008, 0.3345, 0.5876], ["Si", 0.167, 0.6668, 0.5454], ["Si", 0.333, 0.9996, 0.5453], ["Si", 0.1672, 0.1667, 0.5454], ["Si", 0.3328, 0.4995, 0.5456], ["Si", 0.4997, 0.8333, 0.5453], ["Si", 0.5001, 0.333, 0.5454], ["Si", 0.6666, 0.6662, 0.5453], ["Si", 0.8337, 0.0003, 0.5453], ["Si", 0.6666, 0.1671, 0.5457], ["Si", 0.8338, 0.4998, 0.5459], ["Si", 0.9998, 0.833, 0.5453], ["Si", 0.0002, 0.3338, 0.546], ["C", 0.1667, 0.5, 0.5317], ["C", 0.3333, 0.8333, 0.5317], ["C", 0.1667, 1.0, 0.5317], ["C", 0.3333, 0.3333, 0.5317], ["C", 0.5, 0.6667, 0.5317], ["C", 0.5, 0.1667, 0.5317], ["C", 0.6667, 0.5, 0.5317], ["C", 0.8333, 0.8333, 0.5317], ["C", 0.6667, 1.0, 0.5317], ["C", 0.8333, 0.3333, 0.5317], ["C", 0.0, 0.6667, 0.5317], ["C", 0.0, 0.1667, 0.5317], ["Si", 0.1667, 0.5, 0.4902], ["Si", 0.3333, 0.8333, 0.4902], ["Si", 0.1667, 1.0, 0.4902], ["Si", 0.3333, 0.3333, 0.4902], ["Si", 0.5, 0.6667, 0.4902], ["Si", 0.5, 0.1667, 0.4902], ["Si", 0.6667, 0.5, 0.4902], ["Si", 0.8333, 0.8333, 0.4902], ["Si", 0.6667, 1.0, 0.4902], ["Si", 0.8333, 0.3333, 0.4902], ["Si", 0.0, 0.6667, 0.4902], ["Si", 0.0, 0.1667, 0.4902], ["C", 0.1667, 0.6667, 0.4763], ["C", 0.3333, 0.0, 0.4763], ["C", 0.1667, 0.1667, 0.4763], ["C", 0.3333, 0.5, 0.4763], ["C", 0.5, 0.8333, 0.4763], ["C", 0.5, 0.3333, 0.4763], ["C", 0.6667, 0.6667, 0.4763], ["C", 0.8333, 0.0, 0.4763], ["C", 0.6667, 0.1667, 0.4763], ["C", 0.8333, 0.5, 0.4763], ["C", 0.0, 0.8333, 0.4763], ["C", 0.0, 0.3333, 0.4763], ["Si", 0.1667, 0.6667, 0.435], ["Si", 0.3333, 0.0, 0.435], ["Si", 0.1667, 0.1667, 0.435], ["Si", 0.3333, 0.5, 0.435], ["Si", 0.5, 0.8333, 0.435], ["Si", 0.5, 0.3333, 0.435], ["Si", 0.6667, 0.6667, 0.435], ["Si", 0.8333, 0.0, 0.435], ["Si", 0.6667, 0.1667, 0.435], ["Si", 0.8333, 0.5, 0.435], ["Si", 0.0, 0.8333, 0.435], ["Si", 0.0, 0.3333, 0.435], ["C", 1.0, 0.5, 0.4213], ["C", 0.1667, 0.8333, 0.4213], ["C", 0.0, 0.0, 0.4213], ["C", 0.1667, 0.3333, 0.4213], ["C", 0.3333, 0.6667, 0.4213], ["C", 0.3333, 0.1667, 0.4213], ["C", 0.5, 0.5, 0.4213], ["C", 0.6667, 0.8333, 0.4213], ["C", 0.5, 1.0, 0.4213], ["C", 0.6667, 0.3333, 0.4213], ["C", 0.8333, 0.6667, 0.4213], ["C", 0.8333, 0.1667, 0.4213], ["Si", 1.0, 0.5, 0.3798], ["Si", 0.1667, 0.8333, 0.3798], ["Si", 0.0, 0.0, 0.3798], ["Si", 0.1667, 0.3333, 0.3798], ["Si", 0.3333, 0.6667, 0.3798], ["Si", 0.3333, 0.1667, 0.3798], ["Si", 0.5, 0.5, 0.3798], ["Si", 0.6667, 0.8333, 0.3798], ["Si", 0.5, 1.0, 0.3798], ["Si", 0.6667, 0.3333, 0.3798], ["Si", 0.8333, 0.6667, 0.3798], ["Si", 0.8333, 0.1667, 0.3798], ["C", 0.1667, 0.6667, 0.366], ["C", 0.3333, 0.0, 0.366], ["C", 0.1667, 0.1667, 0.366], ["C", 0.3333, 0.5, 0.366], ["C", 0.5, 0.8333, 0.366], ["C", 0.5, 0.3333, 0.366], ["C", 0.6667, 0.6667, 0.366], ["C", 0.8333, 0.0, 0.366], ["C", 0.6667, 0.1667, 0.366], ["C", 0.8333, 0.5, 0.366], ["C", 0.0, 0.8333, 0.366], ["C", 0.0, 0.3333, 0.366], ["H", 0.1667, 0.6667, 0.3425], ["H", 0.3333, 0.0, 0.3425], ["H", 0.1667, 0.1667, 0.3425], ["H", 0.3333, 0.5, 0.3425], ["H", 0.5, 0.8333, 0.3425], ["H", 0.5, 0.3333, 0.3425], ["H", 0.6667, 0.6667, 0.3425], ["H", 0.8333, 0.0, 0.3425], ["H", 0.6667, 0.1667, 0.3425], ["H", 0.8333, 0.5, 0.3425], ["H", 0.0, 0.8333, 0.3425], ["H", 0.0, 0.3333, 0.3425], ["Si", 0.0005, 0.4995, 0.0005], ["Si", 0.1643, 0.83, 0.9999], ["Si", 0.9977, 0.9976, 1.0], ["Si", 0.167, 0.334, 0.9991], ["Si", 0.3307, 0.6653, 0.0005], ["Si", 0.3304, 0.164, 0.0007], ["Si", 0.4994, 0.4989, 0.0002], ["Si", 0.6628, 0.8346, 0.0004], ["Si", 0.499, 0.001, 0.0005], ["Si", 0.6688, 0.3358, 0.9984], ["Si", 0.831, 0.6672, 0.0004], ["Si", 0.8332, 0.1659, 0.9984], ["C", 0.1653, 0.6647, 0.0141], ["C", 0.3315, 0.9989, 0.0139], ["C", 0.1651, 0.1663, 0.0134], ["C", 0.3332, 0.4996, 0.0135], ["C", 0.4957, 0.8329, 0.0142], ["C", 0.4998, 0.332, 0.0131], ["C", 0.6646, 0.6659, 0.0138], ["C", 0.833, 0.001, 0.0138], ["C", 0.6678, 0.1682, 0.0128], ["C", 0.8337, 0.5011, 0.0133], ["C", 0.9983, 0.8322, 0.0138], ["C", 0.9994, 0.3324, 0.013], ["Si", 0.1664, 0.6664, 0.0553], ["Si", 0.3329, 0.9996, 0.0552], ["Si", 0.1661, 0.1666, 0.055], ["Si", 0.3333, 0.4998, 0.055], ["Si", 0.4989, 0.8331, 0.0553], ["Si", 0.5002, 0.3329, 0.0549], ["Si", 0.6663, 0.6665, 0.0551], ["Si", 0.8335, 0.0006, 0.055], ["Si", 0.6672, 0.1671, 0.0547], ["Si", 0.8333, 0.5001, 0.055], ["Si", 0.9995, 0.8331, 0.0551], ["Si", 0.9997, 0.3326, 0.0548], ["C", 0.1667, 0.5, 0.0688], ["C", 0.3333, 0.8333, 0.0688], ["C", 0.1667, 1.0, 0.0688], ["C", 0.3333, 0.3333, 0.0688], ["C", 0.5, 0.6667, 0.0688], ["C", 0.5, 0.1667, 0.0688], ["C", 0.6667, 0.5, 0.0688], ["C", 0.8333, 0.8333, 0.0688], ["C", 0.6667, 1.0, 0.0688], ["C", 0.8333, 0.3333, 0.0688], ["C", 0.0, 0.6667, 0.0688], ["C", 0.0, 0.1667, 0.0688], ["Si", 0.1667, 0.5, 0.1103], ["Si", 0.3333, 0.8333, 0.1103], ["Si", 0.1667, 1.0, 0.1103], ["Si", 0.3333, 0.3333, 0.1103], ["Si", 0.5, 0.6667, 0.1103], ["Si", 0.5, 0.1667, 0.1103], ["Si", 0.6667, 0.5, 0.1103], ["Si", 0.8333, 0.8333, 0.1103], ["Si", 0.6667, 1.0, 0.1103], ["Si", 0.8333, 0.3333, 0.1103], ["Si", 0.0, 0.6667, 0.1103], ["Si", 0.0, 0.1667, 0.1103], ["C", 0.1667, 0.6667, 0.1242], ["C", 0.3333, 0.0, 0.1242], ["C", 0.1667, 0.1667, 0.1242], ["C", 0.3333, 0.5, 0.1242], ["C", 0.5, 0.8333, 0.1242], ["C", 0.5, 0.3333, 0.1242], ["C", 0.6667, 0.6667, 0.1242], ["C", 0.8333, 0.0, 0.1242], ["C", 0.6667, 0.1667, 0.1242], ["C", 0.8333, 0.5, 0.1242], ["C", 0.0, 0.8333, 0.1242], ["C", 0.0, 0.3333, 0.1242], ["Si", 0.1667, 0.6667, 0.1655], ["Si", 0.3333, 0.0, 0.1655], ["Si", 0.1667, 0.1667, 0.1655], ["Si", 0.3333, 0.5, 0.1655], ["Si", 0.5, 0.8333, 0.1655], ["Si", 0.5, 0.3333, 0.1655], ["Si", 0.6667, 0.6667, 0.1655], ["Si", 0.8333, 0.0, 0.1655], ["Si", 0.6667, 0.1667, 0.1655], ["Si", 0.8333, 0.5, 0.1655], ["Si", 0.0, 0.8333, 0.1655], ["Si", 0.0, 0.3333, 0.1655], ["C", 1.0, 0.5, 0.1792], ["C", 0.1667, 0.8333, 0.1792], ["C", 0.0, 0.0, 0.1792], ["C", 0.1667, 0.3333, 0.1792], ["C", 0.3333, 0.6667, 0.1792], ["C", 0.3333, 0.1667, 0.1792], ["C", 0.5, 0.5, 0.1792], ["C", 0.6667, 0.8333, 0.1792], ["C", 0.5, 1.0, 0.1792], ["C", 0.6667, 0.3333, 0.1792], ["C", 0.8333, 0.6667, 0.1792], ["C", 0.8333, 0.1667, 0.1792], ["Si", 1.0, 0.5, 0.2207], ["Si", 0.1667, 0.8333, 0.2207], ["Si", 0.0, 0.0, 0.2207], ["Si", 0.1667, 0.3333, 0.2207], ["Si", 0.3333, 0.6667, 0.2207], ["Si", 0.3333, 0.1667, 0.2207], ["Si", 0.5, 0.5, 0.2207], ["Si", 0.6667, 0.8333, 0.2207], ["Si", 0.5, 1.0, 0.2207], ["Si", 0.6667, 0.3333, 0.2207], ["Si", 0.8333, 0.6667, 0.2207], ["Si", 0.8333, 0.1667, 0.2207], ["C", 0.1667, 0.6667, 0.2345], ["C", 0.3333, 0.0, 0.2345], ["C", 0.1667, 0.1667, 0.2345], ["C", 0.3333, 0.5, 0.2345], ["C", 0.5, 0.8333, 0.2345], ["C", 0.5, 0.3333, 0.2345], ["C", 0.6667, 0.6667, 0.2345], ["C", 0.8333, 0.0, 0.2345], ["C", 0.6667, 0.1667, 0.2345], ["C", 0.8333, 0.5, 0.2345], ["C", 0.0, 0.8333, 0.2345], ["C", 0.0, 0.3333, 0.2345], ["H", 0.1667, 0.6667, 0.258], ["H", 0.3333, 0.0, 0.258], ["H", 0.1667, 0.1667, 0.258], ["H", 0.3333, 0.5, 0.258], ["H", 0.5, 0.8333, 0.258], ["H", 0.5, 0.3333, 0.258], ["H", 0.6667, 0.6667, 0.258], ["H", 0.8333, 0.0, 0.258], ["H", 0.6667, 0.1667, 0.258], ["H", 0.8333, 0.5, 0.258], ["H", 0.0, 0.8333, 0.258], ["H", 0.0, 0.3333, 0.258], ["Mg", 0.9903, 0.5064, 0.8304], ["Ga", 0.0168, 0.4905, 0.7132], ["N", 0.4751, 0.8471, 0.7461], ["Mg", 0.504, 0.8345, 0.6589], ["O", 0.6644, 0.4694, 0.694], ["O", 0.6104, 0.2706, 0.7485], ["Ga", 0.6728, 0.3108, 0.711], ["Ga", 0.3492, 0.0038, 0.6645], ["O", 0.0002, 0.6354, 0.6893], ["O", 0.4992, 0.4951, 0.9635], ["O", 0.8689, 0.7008, 0.7989], ["O", 0.0454, 0.9961, 0.7942], ["O", 0.8864, 0.8238, 0.692], ["Mg", 0.963, 0.9957, 0.8858], ["Ga", 0.1601, 0.5129, 0.8767], ["Mg", 0.6583, 0.6791, 0.9427], ["Ga", 0.1769, 0.6791, 0.6621], ["Mg", 0.3274, 0.9951, 0.9393], ["O", 0.3228, 0.6582, 0.9639], ["O", 0.1595, 0.5081, 0.9168], ["O", 0.1458, 0.6568, 0.8568], ["Ga", 0.3265, 0.7625, 0.7727], ["Ga", 0.6659, 0.1681, 0.9403], ["O", 0.332, 0.6229, 0.7971], ["N", 0.6772, 0.3427, 0.96], ["O", 0.2093, 0.8125, 0.7962], ["N", 0.9783, 0.6624, 0.9175], ["O", 0.6505, 0.1817, 0.8605], ["O", 0.1973, 0.5237, 0.6939], ["Mg", 0.5401, 0.6436, 0.7745], ["O", 0.3761, 0.143, 0.7966], ["N", 0.1718, 0.3365, 0.9608], ["Mg", 0.8748, 0.1641, 0.7281], ["N", 0.8348, 0.1649, 0.9589], ["Ga", 0.5592, 0.5448, 0.7152], ["O", 0.4233, 0.4583, 0.7447], ["Ga", 0.7849, 0.1573, 0.6724], ["O", 0.5037, 0.4977, 0.6364], ["O", 0.8765, 0.5105, 0.74], ["O", 0.3263, 0.834, 0.9152], ["Ga", 0.6616, 0.6689, 0.6535], ["O", 0.9301, 0.0116, 0.7425], ["Ga", 0.9952, 0.8463, 0.6567], ["O", 0.02, 0.5277, 0.6376], ["Mg", 0.3259, 0.4923, 0.6603], ["O", 0.0786, 0.312, 0.7415], ["O", 0.7114, 0.8488, 0.7923], ["Mg", 0.4882, 0.313, 0.9404], ["Ga", 0.8102, 0.3321, 0.8747], ["O", 0.4999, 0.1582, 0.9163], ["Mg", 0.3585, 0.8117, 0.8367], ["O", 0.3449, 0.159, 0.6372], ["O", 0.4891, 0.9926, 0.6365], ["N", 0.6551, 0.8388, 0.964], ["Ga", 0.2088, 0.9837, 0.7932], ["O", 0.1689, 0.0154, 0.6806], ["Mg", 0.6402, 0.9789, 0.7725], ["Ga", 0.7831, 0.3344, 0.7731], ["Ga", 0.8199, 0.9822, 0.9459], ["Ga", 0.6678, 0.9149, 0.8285], ["O", 0.3302, 0.6635, 0.637], ["O", 0.334, 0.3297, 0.6855], ["Ga", 0.8633, 0.831, 0.7671], ["N", 0.706, 0.0057, 0.6994], ["N", 0.8329, 0.6759, 0.6395], ["Mg", 0.3245, 0.7038, 0.7161], ["Mg", 0.4829, 0.8314, 0.941], ["O", 0.0449, 0.2002, 0.9092], ["Ga", 0.2251, 0.2884, 0.8862], ["Ga", 0.0141, 0.8377, 0.9415], ["Mg", 0.2103, 0.9958, 0.8732], ["O", 0.8037, 0.864, 0.9117], ["O", 0.0149, 0.0053, 0.6358], ["Ga", 0.8474, 0.4972, 0.9417], ["O", 0.1508, 0.1387, 0.8604], ["Mg", 0.0279, 0.2073, 0.8385], ["O", 0.0075, 0.8448, 0.8618], ["Ga", 0.3389, 0.5015, 0.9399], ["Mg", 0.2494, 0.3815, 0.718], ["Mg", 0.0524, 0.9643, 0.7169], ["Mg", 0.6127, 0.8144, 0.8922], ["Ga", 0.1913, 0.1809, 0.6576], ["O", 0.8374, 0.5122, 0.8561], ["N", 0.1607, 0.8236, 0.9628], ["O", 0.1541, 0.0063, 0.9148], ["N", 0.5495, 0.6718, 0.6863], ["Mg", 0.8442, 0.4973, 0.6594], ["N", 0.7163, 0.7022, 0.7384], ["Mg", 0.7123, 0.5235, 0.8182], ["O", 0.8083, 0.1732, 0.7683], ["N", 0.996, 0.9936, 0.9614], ["Mg", 0.0136, 0.6576, 0.7712], ["O", 0.3736, 0.9886, 0.8568], ["Ga", 0.8726, 0.6655, 0.7185], ["O", 0.5103, 0.1566, 0.6893], ["O", 0.1344, 0.3113, 0.8037], ["Mg", 0.5066, 0.9905, 0.7127], ["O", 0.4996, 0.0076, 0.9643], ["O", 0.1685, 0.6214, 0.7474], ["O", 0.8552, 0.0005, 0.8449], ["O", 0.4892, 0.6538, 0.9183], ["O", 0.0012, 0.4957, 0.9635], ["O", 0.6714, 0.3459, 0.6376], ["O", 0.8281, 0.16, 0.6357], ["O", 0.1598, 0.8328, 0.6372], ["Mg", 0.135, 0.4555, 0.7751], ["O", 0.6562, 0.8255, 0.6352], ["Mg", 0.9208, 0.8689, 0.8258], ["Ga", 0.1696, 0.6862, 0.936], ["O", 0.344, 0.3361, 0.9172], ["Ga", 0.9827, 0.6757, 0.877], ["N", 0.3359, 0.8389, 0.6842], ["O", 0.5476, 0.9728, 0.8102], ["O", 0.5227, 0.4946, 0.8042], ["O", 0.3247, 0.1601, 0.964], ["O", 0.984, 0.3567, 0.8581], ["Ga", 0.7149, 0.8364, 0.7075], ["Ga", 0.5118, 0.0424, 0.8867], ["Ga", 0.1595, 0.1605, 0.9423], ["Mg", 0.5319, 0.1419, 0.8235], ["Mg", 0.505, 0.3253, 0.663], ["O", 0.2742, 0.4454, 0.8617], ["O", 0.5282, 0.7966, 0.8543], ["O", 0.0188, 0.8122, 0.7453], ["N", 0.1704, 0.3212, 0.6389], ["N", 0.8467, 0.3186, 0.6972], ["Ga", 0.0051, 0.3216, 0.938], ["O", 0.6237, 0.9938, 0.9107], ["O", 0.6684, 0.3348, 0.804], ["Mg", 0.0247, 0.1606, 0.774], ["Mg", 0.5002, 0.3296, 0.7768], ["Mg", 0.3334, 0.4601, 0.8193], ["O", 0.9679, 0.4703, 0.7905], ["O", 0.8396, 0.3389, 0.9145], ["O", 0.8252, 0.6648, 0.9634]]}, "definitions": "The barrier for holes is the channel's valence edge less the insulator's, and that for electrons is the insulator's conduction edge less the channel's. By our own rule, the glass's valence edge passes over one filled level for every 20 anions, which in oxides usually puts it 0.2 to 0.7 eV under the highest, and with nitrogen can put it further. Its conduction edge passes over up to as many empty levels that are spread over fewer than ten atoms.", "run_times": ["r²SCAN and HSE06 on the channel's crystal (8 atoms): 8 s on 16 vCPUs (Intel Xeon).", "melt, quench and vibrations of the glass with PET-MAD, 6 runs (128 atoms): 1,529 to 3,275 s each on 4 vCPUs (AMD EPYC, Intel Xeon).", "r²SCAN relaxation of the glass in the DFT code, 6 runs (128 atoms): 129 to 700 s each on 16 vCPUs (AMD EPYC, Intel Xeon).", "levels of the glass in the DFT code, once with HSE06 and twice with dielectric-dependent PBE0, 6 runs (128 atoms): 369 to 1,504 s each on 16 vCPUs (AMD EPYC, Intel Xeon).", "melt and quench of the insulator on the channel with PET-MAD, 10 runs (303 atoms): 773 to 2,758 s each on 16 vCPUs (AMD EPYC, Intel Xeon).", "r²SCAN relaxation of the stack in the DFT code, 10 runs (399 atoms): 201 to 541 s each on 16 vCPUs (AMD EPYC, Intel Xeon)."]}